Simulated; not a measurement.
{"formula": "Y2Cu4Ga3Sn", "space_group": "P-4m2", "property": "orbital make-up of the electronic states", "method": {"name": "r²SCAN, with Löwdin's projections of the states", "program": "our DFT code", "known_error": "In our tests on 61 crystals, our DFT code and VASP agreed within 0.05 eV on a centre and 1 point on a share nine times in ten, but another choice of orbitals often changes a share by 10 to 60% of itself, and typically moves a centre by 0.1 eV, or by 0.3 for an early metal's d and 0.7 for a metal's p."}, "notes": ["Our DFT code projects the states on free atoms' orbitals, made orthogonal by Löwdin's method, and our own script averages over energy, so counts and shares are approximate.", "A shell's centre is the mean energy of the middle 80% of its filled states, over all its element's atoms, and its marks are the means around their 10% and 90% points. Its count includes its share of the bonds, so a formally empty shell has one too.", "Energies are from the Fermi level, and states are counted down to −12 eV, or −17 for Y 4d, Ga 4s, Ga 4p, Sn 5s and Sn 5p. A shell may have gaps between its marks, so its centre is a mean and needn't be a level. Weight in a distant band can pull a mark far out, and the centre too.", "Densities of states are of both spins, and are converged to about 5%, except beside narrow peaks and in dips. Those at the Fermi level are averaged over about 0.1 eV, so beside a steep edge they take in its tail.", "The rest of the states lies in shells that aren't named, such as most elements' outer s, or in no orbital, as between the atoms. Most metals' empty p shells aren't projected on, so their neighbours' counts and shares take in part of that weight.", "The d shell of Y is wide enough to take in part of the neighbours' states, so its weight in the filled states and at the Fermi level can be too high.", "These states are calculated without spin–orbit coupling, which would split Sn 5p."], "structure": {"cell": {"a": 4.152, "c": 10.205}, "sites": [["Y", "2g", 0, 0.5, 0.2343], ["Cu", "1a", 0, 0, 0], ["Cu", "1b", 0.5, 0.5, 0], ["Cu", "2g", 0, 0.5, 0.6466], ["Ga", "1c", 0.5, 0.5, 0.5], ["Ga", "2g", 0, 0.5, 0.8771], ["Sn", "1d", 0, 0, 0.5]], "relaxed_in": "r²SCAN", "starting_structure": "a calculated one from the Alexandria database"}, "values": {"filled_shells": {"Y 4d": {"electrons_per_atom": 2.1, "centre_eV": -2.3, "lower_mark_eV": -6.7, "upper_mark_eV": -0.3}, "Cu 3d": {"electrons_per_atom": 9.7, "centre_eV": -3.44, "lower_mark_eV": -4.2, "upper_mark_eV": -2.5}, "Ga 4s": {"electrons_per_atom": 1.2, "centre_eV": -6.69, "lower_mark_eV": -9.1, "upper_mark_eV": -2.0}, "Ga 4p": {"electrons_per_atom": 2.6, "centre_eV": -2.79, "lower_mark_eV": -6.4, "upper_mark_eV": -0.5}, "Sn 5s": {"electrons_per_atom": 1.3, "centre_eV": -8.05, "lower_mark_eV": -10.6, "upper_mark_eV": -2.7}, "Sn 5p": {"electrons_per_atom": 3.0, "centre_eV": -3.64, "lower_mark_eV": -7.6, "upper_mark_eV": -0.9}}, "states_at_the_fermi_level_per_eV_per_atom": 0.41, "mean_states_per_eV_per_atom_in_ranges_from_the_fermi_level": {"−1.5 to 0 eV": 0.47, "−0.3 to 0 eV": 0.44, "0 to 0.3 eV": 0.37, "0 to 1.5 eV": 0.31}, "shares_at_the_fermi_level_percent": {"Y 4d": 39, "Ga 4p": 31, "Cu 3d": 12, "Sn 5p": 6, "Ga 4s": 4, "Sn 5s": 1, "the rest": 8}, "states_at_the_fermi_level_per_eV_per_atom_of_its_element": {"Y 4d": 0.79, "Cu 3d": 0.12, "Ga 4s": 0.049, "Ga 4p": 0.42, "Sn 5s": 0.049, "Sn 5p": 0.24}}, "ground_state": {"method": "r²SCAN", "program": "our DFT code", "energy_above_hull_meV_per_atom": 44, "magnetic_order": "none"}, "notes_on_the_results": {"notes": ["Within 1.5 eV of the Fermi level the density of states, per eV and atom and averaged over about 0.1 eV, is highest (0.56) at −0.95 eV. Within 1.5 eV of the Fermi level it is lowest (0.19) at +1.30 eV."]}, "run_times": {"this_property": ["Our DFT code, r²SCAN single point with density of states (10 atoms, 324 k-points, 1,792-point k-mesh for the density of states): 38 s on 16 vCPUs (AMD EPYC)."]}}